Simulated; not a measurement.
{"formula": "SrCaNiF6", "space_group": "P-31c", "property": "band gap and magnetic moments under pressure", "method": {"name": "r²SCAN+U (U = 2.4 eV on Ni), from cells of slightly less and more volume with the shape and atoms relaxed, at 0 K", "program": "dft", "known_error": "In our tests of r²SCAN on nine mostly stiff crystals without moments, the gap's dE/d ln V was on average 1.0 eV from the measured one and its dE/dP 7 meV per GPa, though a soft crystal's error per GPa can be many times that, and those tests say nothing of a magnet's slopes."}, "notes": ["The remaining notes are on the crystal's structure and ground state.", "In our tests on five chlorides and bromides, the gap in r²SCAN with a U was up to 1.5 eV too narrow. We have tested no fluoride, whose gap may be several eV too narrow.", "r²SCAN+U can choose the wrong magnetic order, or give one to a crystal that really has none."], "caution": "Some of these results are doubtful; see the notes after them.", "values": {"gap_slope_with_pressure_meV_per_GPa": 12.2, "gap_slope_with_log_volume_eV": -0.79, "least_direct_gap_slope_with_log_volume_eV": -0.78, "log_moment_slope_with_log_volume": -0.01, "hydrostatic_bulk_modulus_GPa": 64.4}, "structure": {"cell": {"a": 5.57, "c": 10.249}, "sites": [["Sr", "2b", 0, 0, 0], ["Ca", "2c", "1/3", "2/3", 0.25], ["Ni", "2d", "2/3", "1/3", 0.25], ["F", "12i", 0.0311, 0.3689, 0.6397]], "relaxed_in": "r²SCAN+U (U = 2.4 eV on Ni)", "starting_structure": "a calculated one from the Alexandria database"}, "ground_state": {"method": "r²SCAN+U", "program": "dft", "energy_above_hull_meV_per_atom": 71, "band_gap_eV": 5.53, "magnetic_order": "ferromagnetic", "kind_of_order_is_decided_in_this_method": false}, "notes_on_the_results": {"notes": ["With 2% less and more volume (steps of 0.02 in ln V), and the shape and atoms relaxed, in the same magnetic order, the pressure changes by +1.34 and −1.24 GPa, which is a bulk modulus of 64.4 GPa. Each 1% of volume changes a by 0.15% and c by 0.70%.", "The r²SCAN+U gap changes by +16 meV when squeezed and by −16 meV when stretched, so dE/d ln V is −0.79 eV and dE/dP is 12.2 meV per GPa.", "The gap stays direct, so the least direct gap has nearly the same slope.", "The integral of the spin density's size, which is 0.23 μB per atom, changes by +0.02% when squeezed and by −0.02% when stretched, so d ln m/d ln V is −0.01. The net moment doesn't change.", "A slope of under 1 eV in the volume is within the method's error, so even its sign is unsure.", "The remaining notes are on the crystal's structure and ground state.", "The magnetic order is undecided, since the lowest states are too close to rank with confidence."]}, "run_times": {"this_property": ["r²SCAN+U relaxation in a fixed cell, 7 runs (18 atoms, 196 k-points, spin-polarised): from 11 s (1 step) to 33 s (4 steps) on 16 vCPUs (Intel Xeon), summing to 2.7 min.", "r²SCAN+U single point with band energies, 3 runs (18 atoms, 196 k-points, bands at 34 k-points, spin-polarised): 19 to 31 s each on 16 vCPUs (Intel Xeon), summing to 75 s.", "Together these used 63 vCPU-minutes."]}}